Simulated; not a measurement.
{"formula": "AgInSe2", "space_group": "I-42d", "property": "point defect", "of": {"defect": "Sn on In's site"}, "method": {"name": "r²SCAN+rVV10 supercell at one k-point, searched from several starting structures in PBEsol, corrected for its size, and set against HSE06's band edges", "program": "VASP 6.6.1, with our DFT code for the band edges and the permittivity, and pydefect 0.10.1 for the correction", "known_error": "Twenty donors' levels were 0.15 eV from measured ones on average, but the seven deeper than 0.1 eV were 0.4 off and the worst 1.4; formation energies were 0.5 eV off for Schottky and Frenkel pairs, nearly all in halides, and a like calculation of neutral oxygen vacancies was 0.8 eV off."}, "notes": ["Charges from +1 to −1 were calculated, in a supercell of 48 atoms whose images lie 11.3 Å apart. There, at one mean-value k-point, away from Γ, VASP relaxed eight defect structures with PBEsol, and then, with r²SCAN+rVV10, the best at each charge that the defect held. A relaxation stops, often at its first step in the second functional, once it is predicted to gain under 4 meV more in the first or 8 meV in the second, and that gain is counted. One that runs out of steps may have up to 50 meV left. The size correction (after Kumagai and Oba) uses a static permittivity of 10.5 to 11.1 by axis, from our DFT code's perturbation theory with r²SCAN. That functional gives this crystal a direct gap of only 0.41 eV, so the permittivity is a rough one, from a coarse k-mesh that avoids the points of high symmetry.", "A DX centre isn't ruled out, since the search has missed that deep state of charge −1 in other such donors. Only the nearest neighbours are listed, so longer bonds may be left out.", "The remaining notes are on the crystal's structure and ground state.", "r²SCAN+rVV10 puts Cu's and Ag's filled d levels too high, so such a compound's gap is typically 0.6 to 1.1 eV too narrow, and can close."], "values": {"host_band_gap_eV": 0.93, "stable_charges": [1, 0], "further_charges_may_be_stable": true, "transition_levels": [{"charges": "+1/0", "above_valence_band_eV": 0.92, "below_conduction_band_eV": 0.01, "kind": "shallow donor"}], "formation_energy_with_fermi_level_at_valence_band_top_eV": {"+1": -0.29, "0": 0.63, "-1": 2.08}, "formation_energy_with_fermi_level_in_mid_gap_eV": 0.18, "growth_for_these_energies": {"favours_the_defect": "most", "chemical_potentials_from_elements_at_0_K_eV": {"Sn": -0.49, "In": -1.05}, "in_equilibrium_with": ["solid AgSnSe₂ from the Materials Project"]}}, "structure": {"cell": {"a": 6.117, "c": 11.803}, "sites": [["Ag", "4a", 0, 0, 0], ["In", "4b", 0, 0, 0.5], ["Se", "8d", 0.2555, 0.25, 0.125]], "relaxed_in": "r²SCAN+rVV10", "starting_structure": "a measured one from the Crystallography Open Database"}, "ground_state": {"method": "r²SCAN+rVV10", "program": "our DFT code", "energy_above_hull_meV_per_atom": 0, "magnetic_order": "none"}, "notes_on_the_results": {"notes": ["Aligned by the mean electrostatic potential, HSE06's valence-band top lies 0.35 eV below r²SCAN+rVV10's, and its conduction-band bottom 0.24 eV above r²SCAN+rVV10's, whose gap is 0.35 eV with the supercell's settings. Unless it is said below, a deep level stays put while those edges move, so its depth changes by that edge's shift.", "The level (+1/0) is shallow: no deeper state of its electron was found by a search that began in PBEsol, and a hydrogen-like model with a calculated band mass of 0.09 free-electron masses binds it by roughly 0.011 eV. No negative state was found to be stable in the gap (though the crossing (+1/−1) lies only 0.25 eV inside the conduction band).", "At a charge of +1, it has 4 Se at 2.57 Å, where In had 4 Se at 2.60 Å.", "At a charge of −1 it or the atoms near it can rearrange, but the best such structure that was found misses being stable by 0.52 eV where it comes nearest: it has 4 Se at 2.80 to 2.85 Å, where In had 4 Se at 2.60 Å, and lies 0.6 Å off the site.", "With the Fermi level less than 0.29 eV above the valence-band top its energy is below zero, so it would form until it had pushed the Fermi level back."]}, "run_times": {"this_property": ["Our DFT code, r²SCAN single point, 2 runs (8 atoms): 8 s (75 k-points) and 14 s (200 k-points) on 4 vCPUs.", "Our DFT code, r²SCAN single point with band energies, 3 runs (8 atoms, 5×5×5 k-mesh): from 10 s (bands at 3 k-points) to 20 s (bands at 70 k-points) on 4 vCPUs (AMD EPYC), summing to 40 s.", "Our DFT code, HSE06 single point, 2 runs (8 atoms, 75 k-points): 35 to 37 s each on 16 vCPUs (AMD EPYC).", "Our DFT code, r²SCAN DFPT permittivity and Born charges with their ground state (8 atoms, 75 k-points): 2.3 min on 16 vCPUs (AMD EPYC).", "Our DFT code, r²SCAN DFPT Γ-point phonons with their ground state (8 atoms, 75 k-points): 11 min on 16 vCPUs (AMD EPYC).", "pydefect, finite-size charge corrections, 12 runs: 2 to 3 s each on 4 vCPUs (AMD EPYC), summing to 29 s.", "Its runs, timed or not, include those on the perfect crystal, and any on an element, but not those behind its hull of competing phases."]}}